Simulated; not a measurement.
{"film": "amorphous In–Ga–Zn oxide (In:Ga:Zn = 1:2:1)", "defect": "one added O", "series": "Added O atoms in amorphous In–Ga–Zn oxide (In:Ga:Zn = 1:2:1), from site to site", "method": "Plane-wave PAW DFT in our DFT code, at the one k-point (¼, ¼, ¼) and at the film's own fixed lattice. r²SCAN found the structures, with the middle of a smooth cutoff at 330 eV in the searches and then at 540 eV. HSE06, DD-PBE0 and HISS are single points at those structures, at 510 eV. DD-PBE0 has 1/ε∞ = 0.287 of exact exchange, by the film's calculated ε∞, and HISS is a double range-separated hybrid. An even number of electrons was relaxed without spin, and then tested for a lower magnetic state in r²SCAN, but in the hybrids only at a peroxide's saddles with a narrow gap. \"HSE06, relaxed\" is no single point, but has each structure converged again in HSE06. At each charge DFT relaxed starting structures about the site. Where a first round of those gave a form of the wanted sort, with an even number of electrons, a learned potential proposed more. The lowest form of that sort was taken, which needn't be the lowest in the cell. Where hops were searched, it then settled, step by step, into any lower minimum that it reaches with its charge kept, either over less than 0.2 eV or, if that minimum is no hop away, by a way no higher than its lowest hop. The film wasn't annealed about it. At −2 the added O is an oxide ion like the rest, and is taken to be the one that is left over when all O are matched to the perfect film's sites by the least movement. At 0 two O are bonded, as a peroxide. The first starts lay within about 3.5 Å of the chosen O, and were followed wherever they relaxed to. The charge −1, which has one hole within 4.2 Å of the added O, was searched from their forms. A single hole counts as trapped if two atoms have at least 0.45 of its spin in r²SCAN, by Hirshfeld's moments. r²SCAN tends to spread a hole, and to distort the film too little about it. It may find none where a hybrid would, and the hybrids' single points may bind one too weakly. That, or a missed form, would make the correlation energy U too low. So a hole was also relaxed in HSE06 directly, with the metals pushed back from one O near the defect, and the spin set there. It began from r²SCAN's lowest minimum, or from the form with no hole, and r²SCAN's starts may include its result. In \"HSE06, relaxed\", levels and comparisons between sites take the lower of the two forms, unless that hole went over 4.2 Å away. Where it's over 0.1 eV the lower, those comparisons leave out the other methods' values that involve this charge, as a film's means always do. They leave out those values in every method where HSE06's hole didn't stay at the defect, and r²SCAN's lies over 0.2 eV above one that spread or went elsewhere. A formation energy has the Fermi level at the same method's conduction edge, counts O from ½O₂ at rest, and has Kumagai and Oba's correction for a charge's images. A level (q/q′) is the Fermi level at which those charges' lowest forms tie. Unless they say otherwise, levels are counted from the same method's conduction edge in the perfect cell, with its atoms at rest, so a positive one is in the band. The valence edge is that cell's highest filled level, and a level under it means that the holes would rather be in the band. Two charges' forms may lie at different places, and what is calculated from both then includes the energy of that move. The edges are from a 2×2×2 mesh through Γ. Electrons that spread over more than a quarter of the atoms are the band's, and give no value. Atoms' charges and spins, lengths and harmonic wavenumbers are r²SCAN's, the last with all but the defect's own atoms held. A free energy adds the ideal gases, those atoms' modes and an O₂'s spin states, less the chosen O's three modes for each O of the film that those atoms include or replace, and no other change in the film's vibrations or edges. To see whether the glass itself had relaxed, each of r²SCAN's forms was undone and relaxed, which can miss a gain. A form one hop away wasn't, and may include one. It's the end of a hop that was recorded, and others may end lower. In, Ga and Zn count as bonded to O, F or N within 2.65, 2.35 and 2.5 Å, and to Cl within 0.35 more. Two anions are bonded within 2.1 Å, or 2.3 with Cl. A metal's count of O leaves out an added O₂. Its bond to O is broken or made if it passes that length by 0.15 Å on both sides. Coordinates are in Å from the middle of the defect's anions, or from the O that has most of a lone hole, as are a form's distances to the chosen site and to other forms. The film's change leaves out any atom that is added or taken out, with its bonds.", "film's_making": "The film is modelled by 8 cubic, periodic and stoichiometric cells of 171 atoms, with no surface and no hydrogen of their own. A learned potential cooled each from a melt, at 10 K/ps from 1,900 to 700 K, at no pressure. r²SCAN relaxed the cells to zero pressure, though a cube keeps a shear stress of about 1 GPa, and aged them: it put a vacancy (neutral, and +2) or a proton at each O, or a hydride beside each metal atom, relaxed, undid that and relaxed again, and kept any form that was over 0.04 eV lower with no O–O or metal–metal bond. A wider search can still find lower ones. A sputtered or ALD film isn't made so, and its structure may differ.", "known_errors": "At 30 sites of ten such defects in three compositions, r²SCAN's search was repeated with up to twice the starts and other random shakes. Of their 55 forms, 51 kept their energy within 0.05 eV. The other four differed by 0.3 to 0.5 eV (20 to 35% of r²SCAN's mean gap), two each way, so a search can miss a lower form. In cells four times as large, relaxed again in r²SCAN at the lower cutoff and with no new search, 55 formation energies moved by 0.13 eV, and 39 levels by 0.12 (root mean squares; both about 9% of that gap). Those of charged added O, of two holes and of two trapped electrons moved by up to 0.5. At the same structures, 16 r²SCAN levels differed in VASP by 0.04 eV, and 47 formation energies by 0.08 (root mean squares; 3 and 6% of that gap). From each method's conduction edge, 27 two-electron levels of added O, and of N, F or Cl in an O's place, lay on average 0.60 eV higher in r²SCAN than in the RPA with G₀W₀'s edge, and 0.42 higher in HSE06 (20 and 14% of G₀W₀'s gap). DD-PBE0's and HISS's differed from the RPA's by 2 and 4% of it (root mean squares).", "lab_check": "No energy or level of this defect in an amorphous film was compared with a measurement, so those and their trends with composition are unchecked. We found no sound measured energy of a peroxide of In, Ga or Zn. In crystals, the enthalpies of making Li₂O₂, SrO₂ and BaO₂ from their metals' oxides and O₂ were compared with measured ones, at 298 K and with r²SCAN's harmonic modes. HSE06's were too high by 0.29 eV for each added O (a root mean square; 49% of their size), which misses our bar of 0.2 eV, DD-PBE0's by 49%, HISS's by 41% and r²SCAN's by 27%. HSE06's changes between metals were off by 17% of the measured changes, within our bar of 50%. HSE06's gap of amorphous InGaZnO₄ is 21% under measured ones, and DD-PBE0's and HISS's are 8 to 9% over.", "cell": {"atoms": "In18 Ga36 Zn18 O99", "side_Å": 12.93, "film's_density_g/cm³": 5.66}, "site": "cell 8, site 91, an O that was chosen at random, apart from its cell's others", "cell's_gap_eV": {"r²SCAN": 1.71, "HSE06": 2.87, "DD-PBE0": 3.94, "HISS": 3.82, "HSE06, relaxed": 2.92}, "calculated_static_permittivity_in_the_correction": 12.2, "charges": [{"charge": "0", "starting_structures": "45", "it_is": "a peroxide ion", "bonds": ["O–O at 1.462 Å"], "its_anions": [{"atom": "O", "its_metals_(and_how_many_O_each_has)": "In at 2.11 Å (6 O), Zn at 2.11 Å (4 O)", "Bader_charge_e": -0.69}, {"atom": "O", "its_metals_(and_how_many_O_each_has)": "Ga at 1.85 Å (4 O), In at 2.32 Å (6 O)", "Bader_charge_e": -0.72}], "from_the_chosen_site_Å": 2.95, "film's_change": {"furthest_move": "O by 0.60 Å", "move_over_0.5_Å": "1 O", "bonds_broken": "1 Ga–O"}, "atoms_within_3.5_Å_xyz": "O -0.26 0.14 0.67; O 0.26 -0.14 -0.67; Ga 0.42 -1.98 -0.78; In 1.12 0.83 2.11; Zn -1.53 -0.69 2.14; In 2.00 1.22 -1.40; O 2.74 0.83 0.60; O -1.18 -2.79 -0.34; O 0.58 2.64 -1.59; O -2.48 1.87 0.46; O 1.87 -2.53 0.17; O -0.88 0.99 2.94; O 0.42 -1.82 -2.66; O 0.41 2.86 1.49; O -0.73 -2.38 2.29; Zn -0.93 2.13 -2.60", "its_own_atoms'_wavenumbers_cm⁻¹": [922, 574, 462, 293, 245, 223], "highest_filled_Kohn–Sham_level,_where_it's_over_the_valence_edge_and_lies_at_the_defect,_from_the_conduction_edge_eV": {"r²SCAN": -1.46, "HSE06": -2.65, "DD-PBE0": -3.75, "HSE06, relaxed": -2.56}, "formation_energy_eV": {"r²SCAN": 1.04, "HSE06": 1.23, "DD-PBE0": 1.22, "HISS": 1.2, "HSE06, relaxed": 1.22}, "to_add_for_a_free_energy_eV": {"against": "0.2 bar of O₂"}}, {"charge": "−1", "starting_structures": "17, of which 7 trapped their charge on other atoms", "its_anions": [{"atom": "O", "its_metals_(and_how_many_O_each_has)": "Zn at 1.99 Å (5 O), In at 2.06 Å (6 O), In at 2.22 Å (6 O)", "Bader_charge_e": -1.09, "spin": 0.35}], "atoms_with_at_least_0.1_of_the_hole's_spin": [{"atom": "O", "its_metals_(and_how_many_O_each_has)": "Ga at 1.99 Å (5 O), Zn at 2.02 Å (5 O), In at 2.17 Å (6 O)", "Bader_charge_e": -1.01, "spin": 0.51, "is_the_defect's_own_atom": false}, {"atom": "O", "its_metals_(and_how_many_O_each_has)": "Zn at 1.99 Å (5 O), In at 2.06 Å (6 O), In at 2.22 Å (6 O)", "Bader_charge_e": -1.09, "spin": 0.35, "from_the_first_Å": 2.34, "is_the_defect's_own_atom": true}], "from_the_chosen_site_Å": 6.49, "film's_change": {"furthest_move": "O by 1.03 Å", "move_over_0.5_Å": "4 O", "bonds_broken": "1 In–O and 1 Zn–O", "bonds_made": "1 Ga–O"}, "atoms_within_3.5_Å_xyz": "O 0.00 0.00 0.00; Zn -0.62 1.48 -1.18; In 0.31 -1.75 -1.05; In -1.62 0.42 1.45; O -2.22 0.37 -0.64; O -0.85 2.39 0.90; Ga 2.75 0.14 0.49; O 2.02 1.91 0.61; O 2.50 -1.53 -0.56; O 2.05 -1.07 2.00; O 0.42 -3.14 0.50; O -2.63 -1.50 1.30; O -1.81 -2.59 -1.00; O 0.62 -1.27 -3.02; O 0.66 2.96 -1.50; O -1.04 -0.14 3.32; Ga 0.84 3.09 1.39", "formation_energy_eV": {"r²SCAN": -0.17, "HSE06": 0.02, "DD-PBE0": -0.45, "HISS": -0.44, "HSE06, relaxed": -0.02}, "of_which_the_images'_correction_in_r²SCAN_eV": 0.1, "the_hole_as_it_relaxed_in_HSE06_directly,_with_that_method's_lengths_and_spins": {"its_anions": [{"atom": "O", "its_metals_(and_how_many_O_each_has)": "Zn at 1.99 Å (5 O), In at 2.05 Å (6 O), In at 2.19 Å (6 O)", "spin": 0.38}], "atoms_with_at_least_0.1_of_the_hole's_spin": [{"atom": "O", "its_metals_(and_how_many_O_each_has)": "Ga at 1.99 Å (5 O), Zn at 2.05 Å (5 O), In at 2.16 Å (6 O)", "spin": 0.55, "is_the_defect's_own_atom": false}, {"atom": "O", "its_metals_(and_how_many_O_each_has)": "Zn at 1.99 Å (5 O), In at 2.05 Å (6 O), In at 2.19 Å (6 O)", "spin": 0.38, "from_the_first_Å": 2.26, "is_the_defect's_own_atom": true}], "from_the_chosen_site_Å": 6.43, "from_the_other_charges'_forms_Å": {"0": 8.3, "−2": 0.6}, "film's_change": {"furthest_move": "O by 1.01 Å", "move_over_0.5_Å": "4 O and 1 Zn", "bonds_broken": "1 In–O and 1 Zn–O", "bonds_made": "1 Ga–O"}, "formation_energy_eV": {"HSE06, relaxed": -0.02}}}, {"charge": "−2", "starting_structures": "39", "it_is": "an oxide ion", "its_anions": [{"atom": "O", "its_metals_(and_how_many_O_each_has)": "Ga at 2.02 Å (6 O), Zn at 2.05 Å (5 O), In at 2.08 Å (6 O), In at 2.43 Å (6 O)", "Bader_charge_e": -1.29}], "from_the_chosen_site_Å": 6.88, "film's_change": {"furthest_move": "O by 0.93 Å", "move_over_0.5_Å": "4 O and 1 Zn", "bonds_broken": "1 In–O and 1 Zn–O", "bonds_made": "1 Ga–O"}, "atoms_within_3.5_Å_xyz": "O 0.00 0.00 0.00; Ga 1.97 0.06 0.43; Zn -1.02 1.32 -1.18; In -0.18 -1.79 -1.04; In -1.99 0.34 1.36; O 1.67 2.02 0.66; O -2.62 0.28 -0.64; O 2.01 -1.78 -0.59; O -1.27 2.33 0.92; O 1.53 -1.22 2.04; O 0.18 2.89 -1.52; O 2.94 0.84 -1.15; O -0.09 -3.23 0.48; O 0.11 -1.34 -3.03; Ga 0.40 3.09 1.38; Ga 2.02 2.46 -1.27; Zn 0.21 -0.86 3.36", "its_own_atoms'_wavenumbers_cm⁻¹": [539, 474, 286], "highest_filled_Kohn–Sham_level,_where_it's_over_the_valence_edge_and_lies_at_the_defect,_from_the_conduction_edge_eV": {"HSE06": -2.36, "DD-PBE0": -3.42, "HISS": -3.31, "HSE06, relaxed": -2.4}, "formation_energy_eV": {"r²SCAN": -1.33, "HSE06": -1.51, "DD-PBE0": -2.43, "HISS": -2.45, "HSE06, relaxed": -1.56}, "of_which_the_images'_correction_in_r²SCAN_eV": 0.44, "to_add_for_a_free_energy_eV": {"against": "0.2 bar of O₂", "100 °C": 0.39}}], "between_the_charges'_forms_in_r²SCAN_Å": {"0 and −1": 8.2, "0 and −2": 7.9, "−1 and −2": 0.5}, "levels_from_the_conduction_edge_eV": {"(0/−2)": {"r²SCAN": -1.18, "HSE06": -1.37, "DD-PBE0": -1.83, "HISS": -1.82, "HSE06, relaxed": -1.39}, "(0/−1)": {"r²SCAN": -1.2, "HSE06": -1.21, "DD-PBE0": -1.67, "HISS": -1.64, "HSE06, relaxed": -1.24}, "(−1/−2)": {"r²SCAN": -1.17, "HSE06": -1.52, "DD-PBE0": -1.99, "HISS": -2.0, "HSE06, relaxed": -1.54}}, "those_levels_over_the_valence_edge_eV": {"(0/−2)": {"r²SCAN": 0.53, "HSE06": 1.5, "DD-PBE0": 2.11, "HISS": 2.0, "HSE06, relaxed": 1.53}, "(0/−1)": {"r²SCAN": 0.51, "HSE06": 1.65, "DD-PBE0": 2.27, "HISS": 2.18, "HSE06, relaxed": 1.68}, "(−1/−2)": {"r²SCAN": 0.55, "HSE06": 1.34, "DD-PBE0": 1.95, "HISS": 1.82, "HSE06, relaxed": 1.38}}, "correlation_energy_U,_the_second_electron's_level_less_the_first's_eV": {"r²SCAN": 0.04, "HSE06": -0.31, "DD-PBE0": -0.32, "HISS": -0.36, "HSE06, relaxed": -0.3}, "stablest_of_these_charges_at_the_conduction_edge,_before_any_hop": {"r²SCAN": "−2", "HSE06": "−2", "DD-PBE0": "−2", "HISS": "−2", "HSE06, relaxed": "−2"}, "those_methods_agree_on_it": true, "notes": ["At charge −2, this is the form into which it settled while its hops were searched, 0.10 eV under the first search's lowest in r²SCAN."], "note_on_the_runs": "A run of rough relaxations has up to four, with the time of all and the steps of the longest.", "run_times": ["rough r²SCAN relaxations of a search, in our DFT code, 49 runs (171 to 172 atoms): 142 to 1,513 s each on 4 vCPUs (AMD EPYC, Intel Xeon).", "relaxations with a learned potential, and not DFT, 2 runs (172 atoms): 5 to 6 s each on one shared H100.", "r²SCAN relaxation and single point, in our DFT code, 9 runs (171 to 172 atoms): 160 to 1,126 s each on 8 vCPUs (AMD EPYC, Intel Xeon).", "single points in HSE06, DD-PBE0, HISS, with the search for lower states, in our DFT code, 4 runs (172 atoms): 68 to 120 s each on one H100.", "HSE06 relaxation and single point, in our DFT code, 6 runs (172 atoms): 24 to 62 s each on one H100.", "r²SCAN force constants by finite differences, in our DFT code, 5 runs (171 to 172 atoms): 191 to 716 s each on 8 vCPUs (AMD EPYC, Intel Xeon).", "the molecule O₂ in each method, in our DFT code (2 atoms): 88 s on one H200.", "single points in HSE06, DD-PBE0, HISS, with the search for lower states, in our DFT code, 2 runs (172 atoms): 885 to 1,407 s each on 16 vCPUs (AMD EPYC, Intel Xeon).", "HSE06 relaxation and single point, in our DFT code, 2 runs (172 atoms): 498 to 507 s each on 16 vCPUs (AMD EPYC).", "rough r²SCAN relaxations of a search, in our DFT code (171 atoms): 32 s on 8 vCPUs (AMD EPYC).", "single points in HSE06, DD-PBE0, HISS, with the search for lower states, in our DFT code (171 atoms): 49 s on one H200.", "HSE06 relaxation and single point, in our DFT code (171 atoms): 24 s on one H200.", "single points in r²SCAN, HSE06, DD-PBE0, HISS, with the search for lower states, in our DFT code (171 atoms): 123 s on one H200.", "single points in HSE06, with the search for lower states, in our DFT code (171 atoms): 39 s on one H200."]}